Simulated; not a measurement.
{"formula": "Sc6Ge2SiSe3", "space_group": "C2/m", "property": "electric field gradients and quadrupole couplings", "method": {"name": "r²SCAN", "program": "dft", "known_error": "In our tests on 74 crystals, 83 quadrupole couplings of various elements lay typically 10% from the measured ones, and within 25% four times in five, though small ones can be far off."}, "notes": ["The gradients are for atoms at rest. Vzz is the tensor's principal value of largest size. A coupling is the size of eQVzz/h, for the isotope's tabulated quadrupole moment Q (Stone, IAEA, INDC(NDS)-0833, 2021). A site's number counts its element's sites in the structure's order."], "caution": "Some of these results are doubtful; see the notes after them.", "structure": {"cell": {"a": 17.03, "b": 3.869, "c": 7.822, "beta": 104.34}, "sites": [["Sc", "4i", 0.1631, 0, 0.0901], ["Sc", "4i", 0.1695, 0, 0.5757], ["Sc", "4i", 0.4973, 0, 0.7586], ["Ge", "4i", 0.3335, 0, 0.667], ["Si", "2a", 0, 0, 0], ["Se", "2c", 0, 0, 0.5], ["Se", "4i", 0.3332, 0, 0.1667]], "relaxed_in": "r²SCAN", "starting_structure": "a calculated one from the Alexandria database"}, "values": {"sites": {"Sc1": {"Vzz_1e21_V_per_m2": 0.19, "asymmetry": 0.5, "Vzz_axis": "at 62° to its shortest bond (to Si)", "isotope": "45Sc", "quadrupole_coupling_size_MHz": 0.995, "highest_NQR_line_MHz": 0.207}, "Sc2": {"Vzz_1e21_V_per_m2": 0.16, "asymmetry": 0.18, "Vzz_axis": "at 56° to its shortest bond (to Ge)", "isotope": "45Sc", "quadrupole_coupling_size_MHz": 0.865, "highest_NQR_line_MHz": 0.185}, "Sc3": {"Vzz_1e21_V_per_m2": 0.19, "asymmetry": 0.36, "Vzz_axis": "at 59° to its shortest bond (to Si)", "isotope": "45Sc", "quadrupole_coupling_size_MHz": 1.01, "highest_NQR_line_MHz": 0.214}, "Ge": {"Vzz_1e21_V_per_m2": -1.63, "asymmetry": 0.28, "isotope": "73Ge", "quadrupole_coupling_size_MHz": 7.73, "highest_NQR_line_MHz": 1.28}, "Si": {"Vzz_1e21_V_per_m2": -0.6, "asymmetry": 0.29}, "Se1": {"Vzz_1e21_V_per_m2": -0.82, "asymmetry": 0.1}, "Se2": {"Vzz_1e21_V_per_m2": -0.81, "asymmetry": 0.17}}}, "ground_state": {"method": "r²SCAN", "program": "dft", "energy_above_hull_meV_per_atom": 32, "magnetic_order": "none"}, "notes_on_the_results": {"notes": ["At Sc2, a coarser mesh of k-points changes the gradient by 5%.", "At Sc3, a coarser mesh of k-points changes the gradient by 7%.", "At Ge, Si, Se1 and Se2, a coarser mesh of k-points may change the gradient by up to a quarter, or by 0.04 × 10²¹ V/m² where it is small."]}, "run_times": {"this_property": ["r²SCAN single point with electric field gradients, 2 runs (12 atoms): 12 s (405 k-points) and 22 s (864 k-points) on 16 vCPUs (AMD EPYC)."]}}